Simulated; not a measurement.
{"formula": "CaAsP", "space_group": "C2", "property": "Pockels effect", "method": {"name": "r²SCAN perturbation theory for χ⁽²⁾, the Raman tensors, the Born charges and the vibrations at Γ, in a clamped cell at 0 K and at low optical frequency", "program": "The DFT code, with our own scripts for combining those by Veithen, Gonze and Ghosez's formula", "known_error": "In our tests on three crystals whose gaps in r²SCAN are under 1.5 eV, CdSe's r was 0.9 times the measured one, GaAs's 1.4 times, and CuCl's had the wrong sign."}, "notes": ["r is in Voigt's notation, with x along a, y along b and z normal to both. Symmetry gives the entries that aren't listed, and all change sign in the inverted crystal.", "Each largest value is over all polarisations of the light and directions of the field. The field's sense, which isn't given, is the one that makes r positive, and its parts' signs follow that.", "A field E changes the refractive index n by −n³rE/2.", "The electrons' and the ions' parts are given for the six largest entries only."], "values": {"largest_r_pm_per_V": 1.42, "largest_n3r_pm_per_V": 62.2, "largest_n3r_over_the_permittivity_along_the_field_pm_per_V": 3.44, "of_the_largest_r": {"light_polarised": "at θ = 84° from z and φ = 134° from x", "field": "at θ = 49° from z and φ = 129° from x", "electrons_part_pm_per_V": 2.02, "ions_part_pm_per_V": -0.6, "clamped_permittivity_along_the_field": 18.9, "vibrations_that_give_most": [{"frequency_cm-1": 114, "part_pm_per_V": 0.89, "kinetic_energy": "65% on As, 19% on P and 16% on Ca"}, {"frequency_cm-1": 197, "part_pm_per_V": -0.61, "kinetic_energy": "45% on P, 40% on Ca and 15% on As"}, {"frequency_cm-1": 308, "part_pm_per_V": -0.59, "kinetic_energy": "75% on P and 25% on As"}]}, "of_the_largest_n3r": {"light_polarised": "at θ = 78° from z and φ = 125° from x", "field": "at θ = 50° from z and φ = 128° from x", "refractive_index": 3.572, "r_pm_per_V": 1.36, "electrons_part_pm_per_V": 2.02, "ions_part_pm_per_V": -0.65, "vibrations_that_give_most": [{"frequency_cm-1": 114, "part_pm_per_V": 0.8, "kinetic_energy": "65% on As, 19% on P and 16% on Ca"}, {"frequency_cm-1": 308, "part_pm_per_V": -0.63, "kinetic_energy": "75% on P and 25% on As"}]}, "of_the_largest_n3r_over_the_permittivity": {"light_polarised": "at θ = 77° from z and φ = 126° from x", "field": "at θ = 65° from z and φ = 144° from x", "refractive_index": 3.573, "r_pm_per_V": 1.28, "electrons_part_pm_per_V": 2.08, "ions_part_pm_per_V": -0.79, "clamped_permittivity_along_the_field": 17.0, "vibrations_that_give_most": [{"frequency_cm-1": 308, "part_pm_per_V": -0.56, "kinetic_energy": "75% on P and 25% on As"}, {"frequency_cm-1": 114, "part_pm_per_V": 0.52, "kinetic_energy": "65% on As, 19% on P and 16% on Ca"}]}, "r_pm_per_V": {"r63": 0.93, "r22": -0.87, "r12": -0.79, "r61": -0.65, "r32": 0.36, "r41": 0.17, "r43": -0.14, "r52": 0.12}, "electrons_parts_pm_per_V": {"r63": 0.52, "r22": -2.26, "r12": -1.5, "r61": -1.16, "r32": 0.23, "r41": 0.27}, "ions_parts_pm_per_V": {"r63": 0.41, "r22": 1.39, "r12": 0.71, "r61": 0.51, "r32": 0.13, "r41": -0.11}, "refractive_indices_for_light_polarised": {"at θ = 56° from z and φ = 0° from x": 3.03, "at θ = 34° from z and φ = 180° from x": 3.565, "along b": 3.718}}, "structure": {"cell": {"a": 5.519, "b": 9.567, "c": 5.728, "beta": 114.66}, "sites": [["Ca", "2a", 0, 0, 0], ["Ca", "2b", 0, 0.265, 0.5], ["As", "4c", 0.0989, 0.5262, 0.2354], ["P", "4c", 0.0879, 0.7419, 0.7132]], "relaxed_in": "r²SCAN", "starting_structure": "a calculated one from the Alexandria database"}, "ground_state": {"method": "r²SCAN", "program": "dft", "energy_above_hull_meV_per_atom": 60, "magnetic_order": "none"}, "notes_on_the_results": {"notes": ["The electrons' response keeps r²SCAN's own gap, which is about 0.8 eV on its k-mesh, though a mesh can miss the band edges. The cell is clamped, as above its acoustic resonances, so the part that a piezoelectric strain adds is left out.", "The remaining notes are on the crystal's structure and ground state.", "At its size, the gap in r²SCAN is typically 20 to 40% too narrow, by our tests, and can be under half the real one."]}, "run_times": {"this_property": ["r²SCAN DFPT Raman tensors and χ⁽²⁾ with their ground state (6 atoms, 4×4×4 k-mesh, 448-point k-mesh for the density and further k-points of its own for the field's response): 8.3 min on 16 vCPUs (Intel Xeon).", "r²SCAN DFPT Γ-point phonons, permittivity and Born charges with their ground state (6 atoms, 180 k-points, further k-points of its own for the field's response): 42 s on 16 vCPUs (AMD EPYC).", "Together these used 2.4 vCPU-hours."]}}